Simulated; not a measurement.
{"formula": "Pd3P2S8", "space_group": "P-3m1", "property": "relaxed structure and ground state", "method": {"name": "SCAN", "program": "VASP 6.6.1", "in_general": "The crystal is relaxed with density functional theory in VASP, a plane-wave PAW code, using SCAN, a meta-GGA functional, with spin. DFT starts from a learned potential's guess (PET-MAD or PET-OMat) where that lies near the starting structure, and from the starting structure too where the guess goes far. A few collinear magnetic orders are tried wherever a moment survives, and the relaxation keeps the starting symmetry unless such an order lowers it. All this is at 0 K, for perfectly ordered crystals, without zero-point energy, spin–orbit coupling, a Hubbard U or long-range dispersion forces. VASP gives the energies, forces and stresses, and our own optimiser moves the atoms and the cell, with the stress corrected for the finite cutoff."}, "structure": {"cell": {"a": 7.008, "c": 7.298}, "sites": [["Pd", "3e", 0.5, 0, 0], ["P", "2d", "1/3", "2/3", 0.3258], ["S", "2d", "1/3", "2/3", 0.5867], ["S", "6i", 0.1827, 0.8173, 0.1814]], "relaxed_in": "SCAN", "starting_structure": "a measured one from the Crystallography Open Database", "before_relaxation": {"space_group": "P-3m1", "cell": {"a": 6.836, "c": 7.239}, "sites": [["Pd", "3e", 0.5, 0, 0], ["P", "2d", "1/3", "2/3", 0.3], ["S", "2d", "1/3", "2/3", 0.58], ["S", "6i", 0.174, 0.826, 0.177]]}}, "values": {"volume_Å3_per_atom": 23.88, "density_g_per_cm3": 3.41, "formation_energy_eV_per_atom": -0.409, "band_gap_eV": 1.8, "least_direct_gap_eV": 1.91, "magnetic_order": "none"}, "measured": ["Measured at an unlisted temperature: a = 6.836 Å and c = 7.239 Å (Bither et al., Journal of Solid State Chemistry 3, 300, 1971; COD 1527147). The relaxed volume is 6.0% larger. In the measured cell, the relaxed fractional coordinates put every atom within 0.19 Å of its measured place."], "notes_on_the_results": {"notes": ["Relaxed Pd₃P₂S₈: space group P-3m1, 13 atoms in the primitive cell, 23.88 Å³ per atom, 3.41 g/cm³", "Neighbours: Pd has 4 S at 2.34 Å [PdS₄ square, angles 85 to 95°]. P has 4 S (1 at 1.90 and 3 at 2.11 Å). S1 has 1 P at 1.90 Å. S2 has 1 P at 2.11 Å and 2 Pd at 2.34 Å. The shortest Pd–Pd distance is 3.50 Å.", "The strongest bonds, judged by their lengths, form layers, and the shortest contact between those is Pd–S at 3.63 Å.", "DFT ends in this structure both from the starting structure and from a learned potential's guess.", "Formation energy: −0.409 eV per atom, from fcc Pd (space group Fm-3m, ferromagnetic in SCAN, unlike the real metal), black P (space group Cmce; measured enthalpies start from red P or else from white P, which lies higher) and orthorhombic S₈ (space group Fddd).", "Magnetism: no moments survive from a start with parallel spins.", "Band gap (SCAN): 1.80 eV, indirect, from A to K. The least direct gap is 1.91 eV, at K."]}, "run_times": {"this_calculation": ["VASP, SCAN single point, 2 runs (13 atoms, 18 k-points, spin-polarised, light settings): 3.8 min each on 4 vCPUs (AMD EPYC).", "The learned potential PET-OMat, finite-difference Hessian to precondition DFT's relaxation, 3 runs (13 atoms): 7 to 8 s each on 4 vCPUs (AMD EPYC), summing to 23 s.", "VASP, SCAN relaxation, 3 runs (13 atoms): from 4.9 min (100 k-points, 3 steps) to 5.3 min (18 k-points, 7 steps) on 16 vCPUs, summing to 15 min.", "VASP, SCAN single point with band energies (13 atoms, 48 k-points, bands at 59 k-points): 8.3 min on 16 vCPUs (Intel Xeon).", "Together these used 6.8 vCPU-hours."]}}